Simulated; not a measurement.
{"property": "adsorption energy", "adsorbate": "Si2Cl6", "adsorbate_name": "hexachlorodisilane", "adsorbate_formula": "Cl6Si2", "surface": "bare Al(111)", "series": ["Adsorption of Si2Cl6 on the close-packed faces of bare metals, changing the metal"], "definition": "The energy of the slab with one adsorbate, less those of the relaxed clean slab and the free adsorbate, so that a negative one means binding. It has no zero-point, thermal or spin–orbit term.", "method": "Plane-wave PAW DFT, with a dipole correction and Gaussian smearing of 0.2 eV, extrapolated to none. r²SCAN+rVV10 relaxed the slabs at a cutoff of 570 eV with a shifted 2×2 mesh, and their energies are single points with a Γ-centred 3×3 mesh. rev-vdW-DF2 and vdW-DF2 each relaxed the lowest structure and its references again, with no search of its own (so a looser form may be lower in it) and with the slab scaled to its own lattice, at 510 eV (570 for vdW-DF2). The free adsorbate is in a box, at Γ with 0.01 eV of smearing. The DFT code's cutoffs are the middle of a smooth edge, and its single points have its search for lower electronic states. The slab's runs have no spin.", "slab": "The slab was cut from the bulk crystal, with 4 atomic layers. The lowest 2 are held at the bulk's places. Its cell has 64 Al, and one adsorbate on one side, which is 0.91 per nm².", "search": "The learned potential PET-MAD with D3 and another learned potential proposed poses from 240 starts and 48 further moves. DFT took a few steps in 12 trials, and went on to relax 4. The search was for the whole molecule, and didn't look for its reactions, whose products may lie much lower. Starts were put in contact, so a barrier may lie between the gas and a structure here.", "known_errors": "Against 16 measured energies of NH₃ and small organic molecules on Cu, Ag, Au and Pt, r²SCAN+rVV10 failed our check. It missed them by 0.22 eV on average (31% of their mean), always binding too strongly, and changes between like cases by 0.22 eV (42%). The other methods' errors in the energies were 11% in rev-vdW-DF2, 34% in vdW-DF2 and 55% in RPBE (4 cases). None of those adsorbates had Cl or Si. Against the RPA on its own structures, on Cu, Ru, Mo and TiN, r²SCAN+rVV10 bound molecules more strongly by 0.42 eV on average (44%, in 38 cases), and atoms and radicals by 0.45 eV (12%, in 17). rev-vdW-DF2 did so by 21% and 13%. In 70 random cases, two searches that were at least as thorough as this one differed by over 0.05 eV in five (by up to 1.2 eV, or about 50%), and in a sixth only one of them found a minimum with the molecule whole. So a lower structure is missed in a few per cent or more. In 25 cases, 1.3 to 2 times the area moved the energy by 0.02 eV on average (1%), and 0.19 at most. On ten metallic faces two more held layers moved CO's and O's energies by 0.06 eV on average (2%), and by 0.13 at most.", "doubts": ["Some of these results are doubtful; see the notes after them."], "adsorption_energy_eV": {"r²SCAN+rVV10": -1.1, "rev-vdW-DF2": -1.36, "vdW-DF2": null}, "why_null": {"vdW-DF2": "It didn't keep this form in that functional. It is split into Cl4Si2 (bonded to the surface's Al) and 2 × Cl (bonded to the surface's Al). Within the adsorbate 2 Si–Cl bonds opened."}, "agreement": "The 2 functionals agree on the sign. They span 0.26 eV, or 24% of r²SCAN+rVV10's value.", "lower_product_from_another_start": {"about": "So in r²SCAN+rVV10 the whole adsorbate is at best metastable. The barrier to this wasn't calculated and may be high, and other products may lie lower.", "binding": "It is split into Cl5Si2 (bonded to the surface's Al) and Cl (bonded to the surface's Al). Within the adsorbate 1 Si–Cl bond opened.", "energy_from_the_same_zero_eV": {"r²SCAN+rVV10": -1.2, "rev-vdW-DF2": -1.44, "vdW-DF2": -1.43}}, "in_r²SCAN+rVV10": {"geometry": {"about": "A bond here is a distance within 0.4 Å of the sum of two covalent radii, or 0.3 Å with H.", "binding": "2 of its Cl are each bonded to 1 Al of the surface; 1 of its Si is bonded to 1 Al of the surface.", "bonds_to_the_surface": {"adsorbate Cl (which had bonds to 1 Si) to surface Al": {"ang": [2.32, 2.32], "bond_index_ICOBI": [0.54, 0.54]}, "adsorbate Si (which had bonds to 3 Cl and 1 Si) to surface Al": {"ang": [2.49], "bond_index_ICOBI": [0.68]}}, "height_of_its_lowest_Si_over_the_outermost_Al_ang": 2.54, "its_most_changed_bonds_free_and_adsorbed_ang": {"Si–Cl": [[2.034, 2.546], [2.034, 2.543], [2.033, 2.073], [2.033, 2.056]], "Si–Si": [[2.327, 2.393]]}, "largest_move_in_the_slab_but_for_H_ang": {"Al": 0.24}, "shortest_distance_to_its_periodic_images_ang": 6.19}, "parts_of_the_energy_eV": {"straining_the_slab": 0.17, "straining_the_adsorbate": 4.1, "between_its_periodic_images_without_the_slab": -0.01, "joining_the_two_in_those_shapes": -5.36}, "rVV10's_term_within_the_whole_eV": -0.55, "bader_charges_e": {"warning": "Some basins in these runs were ill defined or lay off the nuclei, so these charges are less sure than usual.", "net_on_the_adsorbate's_atoms": -1.71, "at_its_closest_bonds_before_and_after": {"adsorbate Cl (which had bonds to 1 Si)": [-0.76, -0.79], "adsorbate Si (which had bonds to 3 Cl and 1 Si)": [2.27, 0.84], "surface Al": [0.01, 0.61]}}, "dipole_of_the_free_adsorbate_debye": 0.0, "work_function_clean_and_covered_eV": [4.17, 4.87], "other_relaxed_structures": [{"binding": "2 of its Cl are each bonded to 1 Al of the surface; 1 of its Si is bonded to 1 Al of the surface.", "closest_bonds": ["adsorbate Cl (which had bonds to 1 Si) to surface Al, 2.33 Å", "adsorbate Cl (which had bonds to 1 Si) to surface Al, 2.34 Å"], "energy_from_the_same_zero_eV": -0.98}, {"binding": "No atom of it is within bonding distance of the surface, and it has no ordinary hydrogen bond.", "energy_from_the_same_zero_eV": -0.46}], "structure": {"about": "In Å, from the slab's nearest atom, with z along the outward normal.", "cell_ang": [[11.281, 0.0, 0.0], [-5.641, 9.77, 0.0], [0.0, 0.0, 28.0]], "adsorbate": ["Si -0.28 3.44 3.67", "Cl 2.70 4.66 2.30", "Si 1.41 2.46 2.30", "Cl 2.86 1.63 3.52", "Cl 0.15 0.25 2.30", "Cl -2.14 2.64 3.31", "Cl 0.15 3.19 5.65", "Cl -0.51 5.45 3.31"], "nearest_atoms_of_the_slab": ["Al 0.00 0.00 0.00", "Al 2.84 4.92 0.00", "Al 1.42 2.46 -0.20", "Al -0.01 4.91 -0.33", "Al -1.41 2.47 -0.33", "Al 4.28 2.44 -0.29", "Al 2.86 -0.01 -0.29", "Al 5.67 4.89 -0.27", "Al 1.44 -2.44 -0.27", "Al -2.82 0.01 -0.29"]}}, "as_the_other_functionals_relaxed_it": {"rev-vdW-DF2": {"lattice_longer_by_percent": 1.3, "bond_from_its_Cl_to_Al_ang": 2.33}}, "orbital_levels_from_the_vacuum_eV": {"about": "An empty level within 1.2 eV of the vacuum is left out.", "r²SCAN+rVV10": {"free_adsorbate": {"highest_filled": -7.79, "lowest_empty": -1.72}}}, "notes_on_the_results": {"doubts": ["In vdW-DF2 the lower product moved an atom of the slab by 1.0 Å, against 0.3 in r²SCAN+rVV10, and opened 3 bonds in all, against 1, so that value may be for another structure.", "It counts as whole, but has 2 Si–Cl bonds stretched by over 18%, and so has gone part of the way to a reaction."]}, "runs_below": "They are those on the slab with its adsorbate, and any that ran out of memory. The references' had like inputs, and are left out with their warnings. The first steps were stopped after six on purpose, which the DFT code can call a failure.", "run_times": ["relaxations with a learned potential, and not DFT (72 atoms): 25 s on one shared H100.", "search for poses with the learned potential PET-MAD-S 1.6.0 and D3 (72 atoms): 704 s on 16 vCPUs (AMD EPYC).", "r²SCAN+rVV10 first steps from several poses in the DFT code, 4 runs (72 atoms): 105 to 723 s each on 8 vCPUs (AMD EPYC, Intel Xeon).", "r²SCAN+rVV10 relaxation, 4 runs (72 atoms): 25 to 348 s each on 8 vCPUs (AMD EPYC, Intel Xeon).", "r²SCAN+rVV10 single point, 4 runs (72 atoms): 49 to 149 s each on 8 vCPUs (AMD EPYC, Intel Xeon).", "rev-vdW-DF2 relaxation, 2 runs (72 atoms): 173 to 272 s each on 8 vCPUs (Intel Xeon).", "rev-vdW-DF2 single point, 2 runs (72 atoms): 85 to 122 s each on 8 vCPUs (Intel Xeon).", "vdW-DF2 relaxation, 2 runs (72 atoms): 203 to 1,328 s each on 8 vCPUs (Intel Xeon).", "vdW-DF2 single point, 2 runs (72 atoms): 49 to 107 s each on 8 vCPUs (AMD EPYC, Intel Xeon)."]}